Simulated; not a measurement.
{"formula": "SrCuBiAs", "space_group": "P4/nmm", "property": "Bader charges", "method": {"name": "r²SCAN+rVV10, with Bader's analysis of the density", "program": "our DFT code", "known_error": "In our tests on over 100 crystals, our DFT code's and VASP's mean charges of an element differed by 0.01 e in the median, and by about 0.3 e at most, in perchlorates, where our DFT code's match a calculation with all the electrons."}, "notes": ["A Bader charge is not an oxidation state: in a salt it's usually smaller, and in an alloy it also counts how the atoms share the space.", "Our own script averages the atoms' charges, and gives any maximum of the density on a bond between two like atoms of a non-metal or metalloid to those atoms.", "Electrons between the atoms, as in an electride, count as an atom's unless the density has a maximum there.", "The values leave out spin–orbit coupling."], "values": {"mean_charges_e": {"Sr": 1.4, "Cu": 0.09, "Bi": -0.45, "As": -1.04}, "mean_basin_volumes_Å3": {"Sr": 19.7, "Cu": 14.3, "Bi": 36.6, "As": 28.9}}, "structure": {"origin_choice": 2, "cell": {"a": 4.325, "c": 10.639}, "sites": [["Sr", "2c", 0.25, 0.25, 0.226], ["Cu", "2a", 0.75, 0.25, 0], ["Bi", "2b", 0.75, 0.25, 0.5], ["As", "2c", 0.25, 0.25, 0.8816]], "relaxed_in": "r²SCAN+rVV10", "starting_structure": "a calculated one from the Alexandria database"}, "ground_state": {"method": "r²SCAN+rVV10", "program": "our DFT code", "energy_above_hull_meV_per_atom": 94, "magnetic_order": "none"}, "run_times": {"this_property": ["Our DFT code, r²SCAN+rVV10 single point with Bader charges (8 atoms, 432 k-points): 32 s on 4 vCPUs (Intel Xeon)."]}}